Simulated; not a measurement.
{"series": "Reduction of M(IV) with 4 × ammonia, at a net charge of +4, to M(III), with no proton", "what_changes": "the element M", "about": "These values are gathered from the members' own records, and the series may have further members that aren't given here. A pair of members is compared in the methods that have both. The methods disagree on it if two put it in opposite orders, each by more than any stated margin, and it's otherwise too close to tell if one is within that margin. Signs are counted likewise. A percentage is null where the mean size is within the margin. Agreement between methods doesn't show that they're right.", "quantities": [{"quantity": "standard potential against the hydrogen electrode, in V, with 12 outer waters", "methods_and_checks": ["Single points in def2-TZVPD and SMD water, with any CCSD(T) in a local approximation (DLPNO) and near its basis limit, on B3LYP-D4's structures and vibrations of the lowest forms that a learned potential proposed, at 25 °C. Any CCSD(T) has ωB97M-V's outer waters. All methods share their arrangements, which scatter by about 6 kJ/mol a solute, so small differences between members may be chance. Against 76 potentials that were measured, or follow from measured constants, ωB97M-V's values with 12 outer waters were 0.20 V off on average (34% of their mean size), with a mean error of +0.12. The other methods' average misses were: PBE0-D3(BJ) 0.19, r²SCAN-D4 0.31, CCSD(T) 0.08 (on 12). Between like-charged cases that differ only in the ion or the ligand, the 104 changes were off by 35% of their measured mean size, and 96% of the 83 of 0.2 V or more had the right sign. Within one oxidation state, the 46 changes were off by 14% of their measured mean size, and 100% of the 35 of 0.2 V or more had the right sign. The check of ωB97M-V, whose marks were 0.3 V, 50% and 85%, was passed."], "members": [{"member": "Ru", "note": "[Ru(NH₃)₄(H₂O)₂]⁴⁺ + e⁻ ⇌ [Ru(NH₃)₄(H₂O)₂]³⁺. Its record lists a doubt.", "ωB97M-V": 2.12, "PBE0-D3(BJ)": 1.88, "r²SCAN-D4": 1.48}, {"member": "Ir", "note": "[Ir(NH₃)₄(H₂O)₂]⁴⁺ + e⁻ ⇌ [Ir(NH₃)₄(H₂O)₂]³⁺. Its record lists a doubt.", "ωB97M-V": 2.22, "PBE0-D3(BJ)": 1.98, "r²SCAN-D4": 1.68}], "agreement": {"margin": 0.05, "all methods": {"on_each_member's_sign": {"agree": 2, "disagree": 0}, "on_each_pair's_order": {"agree": 1, "disagree": 0}}, "PBE0-D3(BJ) against ωB97M-V": {"on_each_member's_sign": {"agree": 2, "disagree": 0}, "on_each_pair's_order": {"agree": 1, "disagree": 0}, "mean_difference": -0.24, "mean_absolute_difference_as_percent_of_the_mean_size": 11.1, "mean_absolute_difference_in_changes_between_members_as_percent_of_their_mean_size": 0.0}, "r²SCAN-D4 against ωB97M-V": {"on_each_member's_sign": {"agree": 2, "disagree": 0}, "on_each_pair's_order": {"agree": 1, "disagree": 0}, "mean_difference": -0.59, "mean_absolute_difference_as_percent_of_the_mean_size": 27.2, "mean_absolute_difference_in_changes_between_members_as_percent_of_their_mean_size": 100.0}}}, {"quantity": "standard potential against the hydrogen electrode, in V, with no outer waters", "methods_and_checks": ["Single points in def2-TZVPD and SMD water, with any CCSD(T) in a local approximation (DLPNO) and near its basis limit, on B3LYP-D4's structures and vibrations of the lowest forms that a learned potential proposed, at 25 °C. Each species' form was chosen by ωB97M-V, allowing for outer waters, and so needn't be its lowest without them, or in another method. Against 76 potentials that were measured, or follow from measured constants, ωB97M-V's values with no outer waters were 0.47 V off on average (83% of their mean size), with a mean error of +0.43. The other methods' average misses were: PBE0-D3(BJ) 0.36, r²SCAN-D4 0.27, LC-ωPBE-D3(BJ) 0.44, CCSD(T) 0.29 (on 12). Between like-charged cases that differ only in the ion or the ligand, the 104 changes were off by 29% of their measured mean size, and 99% of the 83 of 0.2 V or more had the right sign. Within one oxidation state, the 46 changes were off by 18% of their measured mean size, and 100% of the 35 of 0.2 V or more had the right sign. The check of ωB97M-V, whose marks were 0.3 V, 50% and 85%, was missed."], "members": [{"member": "Ru", "note": "[Ru(NH₃)₄(H₂O)₂]⁴⁺ + e⁻ ⇌ [Ru(NH₃)₄(H₂O)₂]³⁺. Its record lists a doubt.", "ωB97M-V": 2.98, "PBE0-D3(BJ)": 2.59, "r²SCAN-D4": 2.24, "LC-ωPBE-D3(BJ)": 2.72}, {"member": "Ir", "note": "[Ir(NH₃)₄(H₂O)₂]⁴⁺ + e⁻ ⇌ [Ir(NH₃)₄(H₂O)₂]³⁺. Its record lists a doubt.", "ωB97M-V": 3.12, "PBE0-D3(BJ)": 2.79, "r²SCAN-D4": 2.53, "LC-ωPBE-D3(BJ)": 2.82}], "agreement": {"margin": 0.05, "all methods": {"on_each_member's_sign": {"agree": 2, "disagree": 0}, "on_each_pair's_order": {"agree": 1, "disagree": 0}}, "PBE0-D3(BJ) against ωB97M-V": {"on_each_member's_sign": {"agree": 2, "disagree": 0}, "on_each_pair's_order": {"agree": 1, "disagree": 0}, "mean_difference": -0.36, "mean_absolute_difference_as_percent_of_the_mean_size": 11.8, "mean_absolute_difference_in_changes_between_members_as_percent_of_their_mean_size": 42.9}, "r²SCAN-D4 against ωB97M-V": {"on_each_member's_sign": {"agree": 2, "disagree": 0}, "on_each_pair's_order": {"agree": 1, "disagree": 0}, "mean_difference": -0.665, "mean_absolute_difference_as_percent_of_the_mean_size": 21.8, "mean_absolute_difference_in_changes_between_members_as_percent_of_their_mean_size": 107.1}, "LC-ωPBE-D3(BJ) against ωB97M-V": {"on_each_member's_sign": {"agree": 2, "disagree": 0}, "on_each_pair's_order": {"agree": 1, "disagree": 0}, "mean_difference": -0.28, "mean_absolute_difference_as_percent_of_the_mean_size": 9.2, "mean_absolute_difference_in_changes_between_members_as_percent_of_their_mean_size": 28.6}}}]}